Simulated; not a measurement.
{"formula": "Au2ZnGa2", "space_group": "P6_3/mmc", "property": "electric field gradients and quadrupole couplings", "method": {"name": "r²SCAN", "program": "dft", "known_error": "These runs use's own PAW data, which differ from the ground state's."}, "notes": ["The gradients are for atoms at rest. Vzz is the tensor's principal value of largest size. A coupling is the size of eQVzz/h, for the isotope's tabulated quadrupole moment Q (Stone, IAEA, INDC(NDS)-0833, 2021).", "Spin–orbit coupling is left out, which can move the gradients at and beside Au. In our tests it moved some heavy elements' by next to nothing, and Bi's in Bi₂Se₃ by over half."], "caution": "Some of these results are doubtful; see the notes after them.", "values": {"sites": {"Au": {"Vzz_1e21_V_per_m2": -23.6, "asymmetry": 0.0, "Vzz_axis": "along c (along its bonds to Au and Ga)", "isotope": "197Au", "quadrupole_coupling_size_MHz": 313, "highest_NQR_line_MHz": 156}, "Zn": {"Vzz_1e21_V_per_m2": 2.88, "asymmetry": 0.0, "isotope": "67Zn", "quadrupole_coupling_size_MHz": 8.5, "highest_NQR_line_MHz": 2.55}, "Ga": {"Vzz_1e21_V_per_m2": -1.93, "asymmetry": 0.0, "isotope": "69Ga", "quadrupole_coupling_size_MHz": 7.99, "highest_NQR_line_MHz": 3.99}}}, "structure": {"cell": {"a": 4.035, "c": 13.169}, "sites": [["Au", "4f", "1/3", "2/3", 0.1445], ["Zn", "2b", 0, 0, 0.25], ["Ga", "4f", "1/3", "2/3", 0.5601]], "relaxed_in": "r²SCAN", "starting_structure": "a calculated one, made by putting other elements into a structure from the Materials Project or the Crystallography Open Database and relaxing it with the learned potential PET-OMat"}, "ground_state": {"method": "r²SCAN", "program": "dft", "energy_above_hull_meV_per_atom": 37, "magnetic_order": "none"}, "notes_on_the_results": {"notes": ["By Löwdin's projections in the DFT code, Au's d orbitals hold 9.62 electrons, and dxy + dx²−y² − (dxz + dyz)/2 − dz² is +0.03, with z along the axis of Vzz. These counts move charge from anions to cations, so they compare only between sites with like neighbours, and to about 0.03 electron. A positive imbalance makes Vzz more positive, but uneven p orbitals, which aren't counted, often outweigh it.", "The gradient at Au is less sure than the known error says. Those of linear gold(I) were 11 to 38% too small, and those of square-planar gold(III) up to 1.9 mm/s off, most of all where the measured one is near zero.", "At Zn and Ga, a coarser mesh of k-points may change the gradient by up to a quarter, or by 0.04 × 10²¹ V/m² where it is small."]}, "run_times": {"this_property": ["r²SCAN single point with electric field gradients (10 atoms, 2,800 k-points): 85 s on 4 vCPUs (Intel Xeon).", "r²SCAN single point with electric field gradients on a coarser k-mesh as a check (10 atoms, 1,280 k-points): 52 s on 4 vCPUs (Intel Xeon).", "r²SCAN single point (10 atoms, 576 k-points): 28 s on 4 vCPUs (AMD EPYC).", "Together these used 11 vCPU-minutes."]}}